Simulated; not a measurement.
{"molecule": "CoCl(OH)", "what": "How chloro(hydroxo)cobalt ionises, takes up an electron and breaks into ions, in the gas", "formula": "HClCoO", "ligands": {"OH": "hydroxo"}, "about": "Each species is calculated as one molecule in vacuum, in its lowest form found. Molecules are chosen to fill series, and some have never been made.", "series": ["The ions of MCl(OH), in the gas", "The ions of Co(OH)X, in the gas", "The ions of CoClX, in the gas", "The ions of CoClₙ(OH), in the gas", "The ions of CoCl₂₋ₙ(OH)ₙ, in the gas", "Ions by the loss of Cl from MCl(OH), in the gas", "Ions by the loss of X from Co(OH)X, in the gas", "Ions by the loss of Cl from CoClX, in the gas", "Ions by the loss of OH from MCl(OH), in the gas", "Ions by the loss of OH from Co(OH)X, in the gas", "Ions by the loss of X from CoClX, in the gas", "Ions by the loss of OH from CoClₙ(OH), in the gas"], "method": {"program": "PySCF 2.15.1, with density fitting. Our own code converges most of its orbitals, by direct minimisation, moves the atoms, and does some of its sums in a faster order.", "structures": "Relaxed in ωB97X-D3(BJ) and def2-TZVP (def2-SVP on C and H past 12 atoms), with core potentials beyond Kr, and with diffuse s and p functions for an anion. Differences of its forces gave the harmonic vibrations. Hirshfeld's charges and spins rest on spherical, spin-restricted Hartree–Fock atoms in their ground configurations, with fractional fillings.", "search": "A neutral's shapes, conformers and spins were searched with the learned potential OrbMol-v2, and then with DFT. Each ion was relaxed in its likely spins, first in def2-SVP, from the neutral's structure, from forms that the potential proposed and, with up to 8 atoms, from stretched and bent ones. It's the lowest form that any start reached, even if its bonds changed. Other isomers weren't searched for, and may lie lower.", "energies": "Differences of single points on those structures, with all electrons and scalar relativity (X2C), in x2c-TZVPPall with diffuse s, p and d functions (on H, x2c-TZVPall with a diffuse s). Each electronic state is the lowest found in ωB97X-D3(BJ), and the other methods start from it. Open shells are unrestricted, and so is a singlet where that was found to lower it. The main method is ωB97M-V, whose VV10 term is added after convergence, and B2GP-PLYP is a double hybrid. Each species has the spin that is lowest in ωB97M-V, unless all three other functionals put another lower. PBE0, and r²SCAN more so, tend to spread a hole or an extra electron too widely, which makes such ions too stable. An anion counts only if it holds its electron, in ωB97M-V and at its own structure, since the energy of one that doesn't depends on the basis.", "CCSD(T)": "On BHandHLYP's determinant of the same state, in x2c-QZVPPall with diffuse s to f functions (on H, x2c-TZVPPall with diffuse s and p). The empty orbitals are cut to the natural ones with fillings over about 10⁻⁴, and MP2 adds the rest. The valence is correlated, with the outer core of groups 1 to 12 and the filled d shell of groups 13 and 14. It isn't extrapolated to a complete basis.", "shared_terms": "Every method's value includes the same spin–orbit shift, from two-component X2C with Boettger's screening, in a split-valence basis, with 30% exact and 70% non-collinear Slater exchange, whose spin part is scaled where a transition metal's spin would otherwise change. In tests that scaling itself lowered a state by up to 0.14 eV (2% of an ionisation energy), and which states had it isn't recorded. The shift can also miss much of a degenerate level's lowering, which matters most in small radicals of heavy metals. Adiabatic values and thresholds are for 0 K, with the same unscaled zero-point energies. Vertical ones have none. An affinity is positive where the anion lies below the neutral.", "neutrals_whose_search_was_refined_in_PBE0-D3(BJ)_in_dft": ["CoCl", "OH"]}, "checks_against_measurements": ["On 24 measured vertical ionisation energies of transition metals' compounds (d⁰ and d¹⁰ halides and oxides, metallocenes and two carbonyls), ωB97M-V is off by a mean of 0.22 eV (2.3%), which passes the limit of 5% that was set beforehand, as do its trends. It had no case like this one, so this counts as unchecked.", "On 23 measured adiabatic ionisation energies of transition metals' compounds (small oxides, carbonyls, Cp compounds and three monofluorides), ωB97M-V is off by a mean of 0.22 eV (2.9%), which passes the limit of 5% that was set beforehand, as do its trends. It had no case like this one, so this counts as unchecked.", "On 36 measured adiabatic electron affinities of transition metals' compounds (mostly oxides and carbonyls, with only two halides), ωB97M-V is off by a mean of 0.20 eV (9.8%), which passes the limit of 12% that was set beforehand, as do its trends. It had no case like this one, so this counts as unchecked.", "On 14 measured vertical detachment energies (two thirds of them of metal halides' closed-shell anions), ωB97M-V is off by a mean of 0.13 eV (2.7%), but that is too few to judge. It gave no value for 1 more. Its mean signed error is -2.0%, and its largest is 0.22 eV. Its differences between related molecules are 17% off, and 5 of the 5 that are clearly not zero have the right sign. The other methods' mean errors are PBE0-D3(BJ) 11.1% on 14, r²SCAN-D4 15.0% on 14, B2GP-PLYP-D3(BJ) 5.4% on 14, CCSD(T) 1.2% on 14.", "On 16 measured thresholds of dissociative ionisation (of halomethanes, three hydrides and three carbonyls), ωB97M-V is off by a mean of 0.25 eV (2.1%), which passes the limit of 3% that was set beforehand, as do its trends. It had no case like this one, so this counts as unchecked.", "Vertical affinities and the other thresholds have no check of their own."], "check_of_the_search": "120 of these molecules, of up to 25 atoms, were drawn at random and calculated again from other starts, with twice the search. Of 63 main-group ones, 59 kept their ionisation energies and adiabatic affinity within 0.05 eV (about 0.5% of an ionisation energy), and in 1 a value changed by over 0.2 eV or only one search found the ion. Of 57 with a transition metal, 54 kept their ionisation energies and adiabatic affinity within 0.05 eV (about 0.5% of an ionisation energy), and in none a value changed by over 0.2 eV or only one search found the ion.", "check_in_a_second_code": "Psi4 1.11 repeated ωB97M-V's single points for 56 small molecules drawn at random, from its own first guess and with no search for the electronic state. Of 99 adiabatic ionisation energies and affinities, 88 agree within 0.02 eV (about 0.2% of an ionisation energy, or 1% of an affinity), and 9 differ by over 0.1 eV. In 8 of those Psi4's total energies are the higher, as they would be if it stopped in a higher state. The median difference is 0.3 meV. ", "doubts": ["Some of these results are doubtful; see the notes after them."], "ionisation": {"vertical_ionisation_energy": {"eV": {"ωB97M-V": 10.35, "PBE0-D3(BJ)": 9.96, "r²SCAN-D4": 9.58, "B2GP-PLYP-D3(BJ)": 10.66, "CCSD(T)": 10.27}, "agreement": "They agree on its sign, and span 1.08 eV (10% of ωB97M-V's).", "of_which_eV": {"spin–orbit": 0.0}}, "adiabatic_ionisation_energy": {"eV": {"ωB97M-V": 10.17, "PBE0-D3(BJ)": 9.8, "r²SCAN-D4": 9.45, "B2GP-PLYP-D3(BJ)": 10.03, "CCSD(T)": 10.0}, "agreement": "They agree on its sign, and span 0.72 eV (7% of ωB97M-V's).", "of_which_eV": {"zero-point": 0.0, "spin–orbit": 0.0}}, "the_ion's_relaxation_from_the_neutral's_structure_in_ωB97M-V_eV": -0.17, "the_orbital_that_is_emptied_in_ωB97M-V": {"percent_on": {"Co 3d": 71, "Co 4s": 20, "Cl 3p": 6}, "rms_radius_Å": 1.1, "without_that_electron_it_is_a": "quintet"}}, "attachment": {"vertical_electron_affinity": {"eV": {"ωB97M-V": 1.65, "PBE0-D3(BJ)": 1.59, "r²SCAN-D4": 1.73, "B2GP-PLYP-D3(BJ)": 1.55, "CCSD(T)": 1.71}, "agreement": "They agree on its sign, and span 0.18 eV (11% of ωB97M-V's).", "of_which_eV": {"spin–orbit": 0.0}}, "adiabatic_electron_affinity": {"eV": {"ωB97M-V": 1.87, "PBE0-D3(BJ)": 1.79, "r²SCAN-D4": 1.91, "B2GP-PLYP-D3(BJ)": 1.73, "CCSD(T)": 1.86}, "agreement": "They agree on its sign, and span 0.18 eV (10% of ωB97M-V's).", "of_which_eV": {"zero-point": 0.01, "spin–orbit": 0.0}}, "anion's_vertical_detachment_energy": {"eV": {"ωB97M-V": 2.08, "PBE0-D3(BJ)": 1.99, "r²SCAN-D4": 2.15, "B2GP-PLYP-D3(BJ)": 1.94, "CCSD(T)": 2.12}, "agreement": "They agree on its sign, and span 0.21 eV (10% of ωB97M-V's).", "of_which_eV": {"spin–orbit": 0.0}}, "the_ion's_relaxation_from_the_neutral's_structure_in_ωB97M-V_eV": -0.2, "the_extra_electron's_orbital_in_the_relaxed_anion_in_ωB97M-V": {"percent_on": {"Co 3d": 94}, "rms_radius_Å": 0.9, "without_that_electron_it_is_a": "quartet"}}, "breaking": {"a_threshold_is": "The least energy that an electron has to bring, for two parts at rest in their lowest forms. An ion can appear later than that, since no barrier or rate of breaking is calculated, and attachment happens only at the molecule's resonances, which aren't calculated either. A negative threshold means that the step gives out energy. To break a bond into neutrals or an ion pair, an electron usually has to excite the molecule first, which can take several eV more than the energy given. Only the breaks that are listed were calculated, and another, such as one within a ligand or the loss of H2 or HX, may need less.", "breaks": [{"parts": [{"species": "Co(OH)", "name": "hydroxocobalt", "spins": {"Co(OH)": "triplet", "Co(OH)⁺": "quartet", "Co(OH)⁻": "quartet"}, "in_ωB97M-V_eV": {"adiabatic ionisation energy": 8.04, "adiabatic electron affinity": 1.09}}, {"species": "Cl", "name": "chlorine atom", "spins": {"Cl": "doublet", "Cl⁺": "triplet", "Cl⁻": "singlet"}, "in_ωB97M-V_eV": {"adiabatic ionisation energy": 12.99, "adiabatic electron affinity": 3.59}}], "thresholds": [{"bond dissociation energy at 0 K": "CoCl(OH) → Co(OH) + Cl", "eV": {"ωB97M-V": 4.44, "PBE0-D3(BJ)": 4.48, "r²SCAN-D4": 4.54, "B2GP-PLYP-D3(BJ)": 4.62, "CCSD(T)": 4.58}, "agreement": "They agree on its sign, and span 0.18 eV (4% of ωB97M-V's).", "of_which_eV": {"zero-point": -0.04, "spin–orbit": -0.12}}, {"dissociative ionisation": "e⁻ + CoCl(OH) → Co(OH)⁺ + Cl + 2 e⁻", "eV": {"ωB97M-V": 12.48, "PBE0-D3(BJ)": 12.42, "r²SCAN-D4": 12.6, "B2GP-PLYP-D3(BJ)": 12.44, "CCSD(T)": 12.53}, "agreement": "They agree on its sign, and span 0.18 eV (1% of ωB97M-V's).", "of_which_eV": {"zero-point": -0.04, "spin–orbit": -0.04}, "dissociation_energy_of_CoCl(OH)⁺_into_these_in_ωB97M-V_eV": 2.31}, {"dissociative ionisation": "e⁻ + CoCl(OH) → Co(OH) + Cl⁺ + 2 e⁻", "eV": {"ωB97M-V": 17.43, "PBE0-D3(BJ)": 17.46, "r²SCAN-D4": 17.57, "B2GP-PLYP-D3(BJ)": 17.51, "CCSD(T)": 17.48}, "agreement": "They agree on its sign, and span 0.14 eV (1% of ωB97M-V's).", "of_which_eV": {"zero-point": -0.04, "spin–orbit": -0.09}, "dissociation_energy_of_CoCl(OH)⁺_into_these_in_ωB97M-V_eV": 7.26}, {"dissociative attachment": "e⁻ + CoCl(OH) → Co(OH)⁻ + Cl", "eV": {"ωB97M-V": 3.36, "PBE0-D3(BJ)": 3.32, "r²SCAN-D4": 3.34, "B2GP-PLYP-D3(BJ)": 3.36, "CCSD(T)": 3.32}, "agreement": "They agree on its sign, and span 0.04 eV (1% of ωB97M-V's).", "of_which_eV": {"zero-point": -0.06, "spin–orbit": -0.04}, "dissociation_energy_of_CoCl(OH)⁻_into_these_in_ωB97M-V_eV": 5.23}, {"dissociative attachment": "e⁻ + CoCl(OH) → Co(OH) + Cl⁻", "eV": {"ωB97M-V": 0.86, "PBE0-D3(BJ)": 0.96, "r²SCAN-D4": 0.97, "B2GP-PLYP-D3(BJ)": 1.11, "CCSD(T)": 1.06}, "agreement": "They agree on its sign, and span 0.25 eV (29% of ωB97M-V's).", "of_which_eV": {"zero-point": -0.04, "spin–orbit": -0.08}, "dissociation_energy_of_CoCl(OH)⁻_into_these_in_ωB97M-V_eV": 2.73}, {"ion pair": "e⁻ + CoCl(OH) → Co(OH)⁺ + Cl⁻ + e⁻", "eV": {"ωB97M-V": 8.9, "PBE0-D3(BJ)": 8.9, "r²SCAN-D4": 9.03, "B2GP-PLYP-D3(BJ)": 8.93, "CCSD(T)": 9.0}, "agreement": "They agree on its sign, and span 0.13 eV (1% of ωB97M-V's).", "of_which_eV": {"zero-point": -0.04, "spin–orbit": 0.0}}]}, {"parts": [{"species": "CoCl", "name": "cobalt monochloride", "spins": {"CoCl": "triplet", "CoCl⁺": "quartet", "CoCl⁻": "quartet"}, "in_ωB97M-V_eV": {"adiabatic ionisation energy": 8.75, "adiabatic electron affinity": 1.36}}, {"species": "OH", "name": "hydroxyl radical", "spins": {"OH": "doublet", "OH⁺": "triplet", "OH⁻": "singlet"}, "in_ωB97M-V_eV": {"adiabatic ionisation energy": 12.98, "adiabatic electron affinity": 1.7}}], "thresholds": [{"bond dissociation energy at 0 K": "CoCl(OH) → CoCl + OH", "eV": {"ωB97M-V": 4.04, "PBE0-D3(BJ)": 4.06, "r²SCAN-D4": 4.17, "B2GP-PLYP-D3(BJ)": 4.53, "CCSD(T)": 4.41}, "agreement": "They agree on its sign, and span 0.49 eV (12% of ωB97M-V's).", "of_which_eV": {"zero-point": -0.11, "spin–orbit": -0.09}}, {"dissociative ionisation": "e⁻ + CoCl(OH) → CoCl⁺ + OH + 2 e⁻", "eV": {"ωB97M-V": 12.79, "PBE0-D3(BJ)": 12.65, "r²SCAN-D4": 12.87, "B2GP-PLYP-D3(BJ)": 12.79, "CCSD(T)": 12.95}, "agreement": "They agree on its sign, and span 0.30 eV (2% of ωB97M-V's).", "of_which_eV": {"zero-point": -0.1, "spin–orbit": 0.0}, "dissociation_energy_of_CoCl(OH)⁺_into_these_in_ωB97M-V_eV": 2.62}, {"dissociative ionisation": "e⁻ + CoCl(OH) → CoCl + OH⁺ + 2 e⁻", "eV": {"ωB97M-V": 17.02, "PBE0-D3(BJ)": 17.02, "r²SCAN-D4": 17.17, "B2GP-PLYP-D3(BJ)": 17.46, "CCSD(T)": 17.33}, "agreement": "They agree on its sign, and span 0.44 eV (3% of ωB97M-V's).", "of_which_eV": {"zero-point": -0.15, "spin–orbit": -0.09}, "dissociation_energy_of_CoCl(OH)⁺_into_these_in_ωB97M-V_eV": 6.84}, {"dissociative attachment": "e⁻ + CoCl(OH) → CoCl⁻ + OH", "eV": {"ωB97M-V": 2.68, "PBE0-D3(BJ)": 2.6, "r²SCAN-D4": 2.6, "B2GP-PLYP-D3(BJ)": 2.82, "CCSD(T)": 2.83}, "agreement": "They agree on its sign, and span 0.23 eV (9% of ωB97M-V's).", "of_which_eV": {"zero-point": -0.11, "spin–orbit": 0.0}, "dissociation_energy_of_CoCl(OH)⁻_into_these_in_ωB97M-V_eV": 4.55}, {"dissociative attachment": "e⁻ + CoCl(OH) → CoCl + OH⁻", "eV": {"ωB97M-V": 2.34, "PBE0-D3(BJ)": 2.48, "r²SCAN-D4": 2.56, "B2GP-PLYP-D3(BJ)": 2.79, "CCSD(T)": 2.63}, "agreement": "They agree on its sign, and span 0.45 eV (19% of ωB97M-V's).", "of_which_eV": {"zero-point": -0.1, "spin–orbit": -0.09}, "dissociation_energy_of_CoCl(OH)⁻_into_these_in_ωB97M-V_eV": 4.21}, {"ion pair": "e⁻ + CoCl(OH) → CoCl⁺ + OH⁻ + e⁻", "eV": {"ωB97M-V": 11.08, "PBE0-D3(BJ)": 11.07, "r²SCAN-D4": 11.26, "B2GP-PLYP-D3(BJ)": 11.05, "CCSD(T)": 11.18}, "agreement": "They agree on its sign, and span 0.21 eV (2% of ωB97M-V's).", "of_which_eV": {"zero-point": -0.1, "spin–orbit": 0.0}}]}], "notes": ["In ωB97M-V the lowest dissociative ionisation here is e⁻ + CoCl(OH) → Co(OH)⁺ + Cl + 2 e⁻, at 12.48 eV. It's the lowest in the other methods too.", "In ωB97M-V the lowest dissociative attachment here is e⁻ + CoCl(OH) → Co(OH) + Cl⁻, at 0.86 eV. It's the lowest in the other methods too."]}, "structures": [{"species": "CoCl(OH)", "spin": "quartet", "⟨S²⟩_in_ωB97M-V": 3.76, "spins_relaxed": ["doublet", "quartet"], "starts_relaxed": {"by the learned potential": 30, "by DFT": 11}, "in_ωB97X-D3(BJ)": {"parts": [{"part": "Co", "count": 1, "Hirshfeld_charge_e": 0.48, "Hirshfeld_spin": 2.67}, {"part": "Cl", "count": 1, "distances_Å": {"Co–Cl": 2.105}, "Hirshfeld_charge_e": -0.26, "Hirshfeld_spin": 0.12}, {"part": "OH", "count": 1, "distances_Å": {"Co–O": 1.744}, "Hirshfeld_charge_e": -0.22, "Hirshfeld_spin": 0.21}], "angles_degrees": {"Cl–Co–O": [173]}, "zero_point_energy_eV": 0.363, "harmonic_wavenumbers_cm⁻¹": "112 167 393 477 756 3958", "atoms_Å": "Co 0.000 0.000 0.000; Cl 1.732 -0.396 -1.129; O -1.415 0.526 0.873; H -1.862 1.365 0.977"}}, {"species": "CoCl(OH)⁺", "spin": "quintet", "⟨S²⟩_in_ωB97M-V": 6.02, "spins_relaxed": ["singlet", "triplet", "quintet", "septet"], "starts_relaxed": {"by the learned potential": 58, "by DFT": 13}, "in_ωB97X-D3(BJ)": {"parts": [{"part": "Co", "count": 1, "Hirshfeld_charge_e": 0.88, "Hirshfeld_spin": 3.04}, {"part": "Cl", "count": 1, "distances_Å": {"Co–Cl": 2.026}, "Hirshfeld_charge_e": 0.05, "Hirshfeld_spin": 0.41}, {"part": "OH", "count": 1, "distances_Å": {"Co–O": 1.676}, "Hirshfeld_charge_e": 0.07, "Hirshfeld_spin": 0.55}], "angles_degrees": {"Cl–Co–O": [180]}, "zero_point_energy_eV": 0.36, "harmonic_wavenumbers_cm⁻¹": "55 59 241 260 496 867 3824", "atoms_Å": "Co 0.000 0.000 0.000; Cl 1.631 -0.683 -0.989; O -1.351 0.562 0.817; H -2.133 0.882 1.288"}}, {"species": "CoCl(OH)⁻", "spin": "triplet", "⟨S²⟩_in_ωB97M-V": 2.05, "spins_relaxed": ["singlet", "triplet", "quintet"], "starts_relaxed": {"by the learned potential": 40, "by DFT": 11}, "in_ωB97X-D3(BJ)": {"parts": [{"part": "Co", "count": 1, "Hirshfeld_charge_e": -0.12, "Hirshfeld_spin": 1.92}, {"part": "Cl", "count": 1, "distances_Å": {"Co–Cl": 2.187}, "Hirshfeld_charge_e": -0.47, "Hirshfeld_spin": 0.04}, {"part": "OH", "count": 1, "distances_Å": {"Co–O": 1.846}, "Hirshfeld_charge_e": -0.41, "Hirshfeld_spin": 0.04}], "angles_degrees": {"Cl–Co–O": [176]}, "zero_point_energy_eV": 0.349, "harmonic_wavenumbers_cm⁻¹": "119 131 323 567 622 3869", "atoms_Å": "Co 0.000 0.000 0.000; Cl 1.844 -0.669 -0.967; O -1.613 0.483 0.756; H -1.501 1.193 1.393"}}], "notes_on_the_results": {"doubts": ["ωB97M-V is 0.37 eV from CCSD(T) for CoCl(OH) → CoCl + OH, so the main value is unsure.", "In the reference determinant of CCSD(T), CoCl(OH)⁻ is a mixture of spins (⟨S²⟩ is 2.20, against 2.00 for a pure triplet), which makes CCSD(T) and B2GP-PLYP-D3(BJ) less sure.", "In ωB97M-V, Co(OH) is a mixture of spins (⟨S²⟩ is 2.29, against 2.00 for a pure triplet), and no energy is corrected for that.", "In the reference determinant of CCSD(T), CoCl is a mixture of spins (⟨S²⟩ is 2.62, against 2.00 for a pure triplet), which makes CCSD(T) and B2GP-PLYP-D3(BJ) less sure.", "In B2GP-PLYP-D3(BJ), CoCl slid away from the electronic state that it started in.", "In the reference determinant of CCSD(T), CoCl(OH)⁻ at the neutral's structure is a mixture of spins (⟨S²⟩ is 2.16, against 2.00 for a pure triplet), which makes CCSD(T) and B2GP-PLYP-D3(BJ) less sure.", "In B2GP-PLYP-D3(BJ), CoCl(OH) at the anion's structure slid away from the electronic state that it started in."]}, "run_times": ["search over shapes, conformers and spins, with the learned potential OrbMol-v2, 2 runs (3 to 4 atoms): 12 to 14 s each on 4 vCPUs (AMD EPYC).", "ωB97X-D3(BJ) relaxations of a neutral species, with its vibrations, and its single points in four functionals and with spin–orbit coupling, and its ions at that structure, its Hartree–Fock orbitals and its dipole in small fields, in PySCF, 5 runs (1 to 4 atoms): 20 to 745 s each on 4 vCPUs (AMD EPYC).", "CCSD(T) in a quadruple-zeta basis, in PySCF, 12 runs (2 to 4 atoms): 65 to 406 s each on 8 vCPUs (AMD EPYC, Intel Xeon).", "search over the ions' shapes, conformers and spins, with the learned potential OrbMol-v2, 2 runs (3 to 4 atoms): 22 to 33 s each on 4 vCPUs (AMD EPYC, Intel Xeon).", "ωB97X-D3(BJ) relaxations of a cation, with its vibrations, and its single points in four functionals and with spin–orbit coupling, in PySCF, 5 runs (1 to 4 atoms): 14 to 598 s each on 4 vCPUs (AMD EPYC, Intel Xeon).", "ωB97X-D3(BJ) relaxations of an anion, with its vibrations, and its single points in four functionals and with spin–orbit coupling, in PySCF, 5 runs (1 to 4 atoms): 13 to 652 s each on 4 vCPUs (AMD EPYC, Intel Xeon).", "CCSD(T) in a quadruple-zeta basis, in PySCF, 6 runs (1 to 2 atoms): 6 to 10 s each on 4 vCPUs (AMD EPYC)."]}